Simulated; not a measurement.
{"formula": "Ca2HfZrSb4", "space_group": "P2/m", "property": "band gap", "method": {"name": "HSE06, without phonons or spin–orbit coupling, but for the values that name the coupling", "program": "dft", "known_error": "In our tests HSE06 closed several narrow gaps, of up to 0.3 eV, and an optical one of 0.75 eV. A zero can also be false where the real crystal has a lower symmetry."}, "structure": {"cell": {"a": 7.278, "b": 4.196, "c": 7.664, "beta": 108.41}, "sites": [["Ca", "1a", 0, 0, 0], ["Ca", "1e", 0.5, 0.5, 0], ["Hf", "1f", 0, 0.5, 0.5], ["Zr", "1g", 0.5, 0, 0.5], ["Sb", "2m", 0.2401, 0, 0.7262], ["Sb", "2n", 0.2554, 0.5, 0.2726]], "relaxed_in": "r²SCAN+rVV10", "starting_structure": "a calculated one from the Alexandria database"}, "values": {"band_gap_eV": 0.0, "band_gap_with_spin_orbit_eV": 0.0}, "ground_state": {"method": "r²SCAN+rVV10", "program": "dft", "energy_above_hull_meV_per_atom": 0, "band_gap_eV": 0.0, "band_gap_with_spin_orbit_eV": 0.0, "magnetic_order": "none"}, "notes_on_the_results": {"notes": ["When HSE06 is made self-consistent with spin–orbit coupling, there is still no gap."]}, "run_times": {"this_property": ["HSE06 single point with band energies (8 atoms, 72 k-points, bands at 5 k-points): 28 s on 16 vCPUs (AMD EPYC).", "r²SCAN+SOC single point with band energies (8 atoms, 120 k-points, with a search for the band edges over many further k-points): 21 s on 16 vCPUs (AMD EPYC).", "HSE06+SOC single point (8 atoms, 72 k-points): 2.8 min on 16 vCPUs (AMD EPYC).", "r²SCAN single point (8 atoms, 48 k-points): 5 s on 4 vCPUs (AMD EPYC).", "r²SCAN single point (8 atoms, 384 k-points): 15 s on 16 vCPUs (AMD EPYC).", "r²SCAN single point with band energies (8 atoms, 200 k-points, bands at 311 k-points): 16 s on 16 vCPUs (AMD EPYC).", "Together these used 66 vCPU-minutes."]}}